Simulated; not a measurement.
{"material": "amorphous Nd₀.₅Zn₀.₅O₀.₉₁N₀.₂₃ on monolayer WSe₂", "family": "amorphous insulators on monolayer channels", "design": {"channel": "WSe2", "host": "Zn", "guest": "Nd", "share": 0.5, "nitrogen": 0.2}, "what": "one periodic stack of amorphous Nd₀.₅Zn₀.₅O₀.₉₁N₀.₂₃ and monolayer WSe₂, with two interfaces", "formula": "Nd31W12Zn31H8N15O59Se24", "method": "A stack is periodic, with one perfect trigonal prismatic sheet of 12 formula units between the two faces of a film of the insulator. The film was melted and quenched alone by the learned potential PET-MAD, with every mass set to 25 u, and four hydrogens on each face, which extra anions balance (two H₂O in an oxide). Restraints kept it within 21 Å, the anions apart, and each hydrogen on an anion near its face. That potential, with D3's dispersion, laid the sheet on the film and set the stack's height. Then r²SCAN+rVV10 relaxed its atoms for up to about eight steps at Γ, and r²SCAN at one other k-point lined up the sheet and the film's middle by the potentials at their atoms. The insulator's edges are medians over 5 cells of the glass alone, which PET-MAD quenched and r²SCAN relaxed. They are from PBE0 with 1/ε∞ of exact exchange, in one snapshot of PET-MAD's zero-point and 300 K vibrations. The sheet is cut from the 2H crystal, as r²SCAN+rVV10 relaxes that. Its edges are the free sheet's in HSE06, each moved as spin–orbit coupling moves r²SCAN's. The code is our DFT code, but for the crystal, the spin–orbit shifts and the glass's ε∞, which are VASP's.", "check_against_measurements": {"summary": "This method failed its check, against 20 barriers for holes by photoemission on MoS₂ and WS₂ of one or more layers. A change of insulator was 1.31 eV off (root mean square), where 0.5 was allowed and predicting no change gives 1.28. The values were 1.0 eV off, and the worst, one each of TiO₂ and ZnO, 2.5 eV. Three changes of channel on silica were 0.95 eV off, against 0.57. Six conduction edges by internal photoemission were from 0.4 eV too low to 1.4 eV too high. These figures are from before hydrogen was tethered to the anions in the melt. The channel's gap, which the barrier for electrons subtracts, is unchecked, as are the density, the permittivity and the bonds.", "properties": {}}, "known_limit": "Where our DFT code holds a lanthanide's 4f shell in the core, it uses pslibrary's PAW files with an added f projector. That projector was set by agreement with VASP, so a repeat in VASP isn't wholly independent.", "caveats": ["The barriers rest on the dipoles of the film's faces, which the potential and the assumed amount of hydrogen set, and the standard errors leave that out. The potential feels no long-range field, and nothing keeps a film unpolarised. So a stack's barriers are for the film's middle, between faces whose own can differ by 2 eV. An insulator that is grown on a sheet may meet it quite differently, and its screening of the sheet's gap isn't included.", "A stack has a gap if r²SCAN gives it over 0.3 eV at its one k-point. The others are averaged in, and the mean is unsound if they are the majority.", "The learned potential treated Nd as La. DFT has Nd with its 4f shell in the core, so the edges leave out any 4f levels.", "By our own rule, a cell is partly crystallised if its cations' strongest Bragg peak is over half a perfect crystal's. Glassy ones have 0.15 to 0.4 of it, and some lie between.", "The hybrid's gaps of these glasses can miss those of real films by about 2 eV either way. Silica's is 9.9 eV against a measured 8.9 (Afanas'ev and Stesmans, 2000).", "The quick quench leaves defects in some films, such as molecules of water, or silicon with under four anions."], "this_stack": {"electron_barrier_ev": 1.414, "hole_barrier_ev": -0.038, "r2scan_gap_at_one_k_point_ev": 0.333}, "mean_of_all_stacks": {"electron_barrier_ev": 1.519, "hole_barrier_ev": -0.146, "percent_with_a_gap": 81.25}, "partly_crystallised": false, "strongest_bragg_peak_of_the_cations": 0.239, "closest_pair_across_without_hydrogen": {"atoms": "Se–O", "angstrom": 2.97}, "hydrogens_on_no_anion": 0, "oxygens_with_two_or_more_hydrogens": 0, "quench_ps": 15.9, "structure_from_learned_potential": {"lattice_angstrom": [[11.424, 0.0, 0.0], [-5.712, 9.894, 0.0], [0.0, 0.0, 26.404]], "sites_fractional": [["W", 0.1297, 0.6269, 0.0565], ["Se", 0.7963, 0.2929, 0.9943], ["Se", 0.7971, 0.2913, 0.1187], ["W", 0.2935, 0.9582, 0.0576], ["Se", 0.9625, 0.6252, 0.9935], ["Se", 0.9615, 0.6261, 0.1184], ["W", 0.1295, 0.1262, 0.0562], ["Se", 0.7955, 0.7927, 0.9929], ["Se", 0.7967, 0.7938, 0.1194], ["W", 0.2984, 0.4605, 0.0566], ["Se", 0.9638, 0.127, 0.9931], ["Se", 0.9634, 0.1258, 0.1191], ["W", 0.4638, 0.7924, 0.0567], ["Se", 0.1317, 0.4606, 0.9934], ["Se", 0.13, 0.4595, 0.1186], ["W", 0.4618, 0.2928, 0.0571], ["Se", 0.1297, 0.9597, 0.9933], ["Se", 0.1269, 0.9588, 0.1199], ["W", 0.6295, 0.6275, 0.0566], ["Se", 0.297, 0.293, 0.9932], ["Se", 0.2954, 0.2923, 0.1197], ["W", 0.7968, 0.9599, 0.056], ["Se", 0.4635, 0.6261, 0.9934], ["Se", 0.4639, 0.6271, 0.1201], ["W", 0.6291, 0.1246, 0.0569], ["Se", 0.2969, 0.7936, 0.9943], ["Se", 0.2972, 0.7932, 0.1201], ["W", 0.7956, 0.4594, 0.0566], ["Se", 0.4595, 0.1233, 0.9961], ["Se", 0.4631, 0.1258, 0.1199], ["W", 0.9622, 0.7933, 0.0559], ["Se", 0.6289, 0.4595, 0.9942], ["Se", 0.6285, 0.4603, 0.1192], ["W", 0.9643, 0.2925, 0.0561], ["Se", 0.6292, 0.9595, 0.9936], ["Se", 0.6303, 0.9588, 0.1197], ["O", 0.3792, 0.7848, 0.2534], ["N", 0.2355, 0.7942, 0.6681], ["Nd", 0.1599, 0.6509, 0.4907], ["Zn", 0.456, 0.2705, 0.6904], ["Nd", 0.2632, 0.2584, 0.2503], ["O", 0.0435, 0.8355, 0.7623], ["O", 0.2749, 0.7295, 0.7837], ["O", 0.1197, 0.8029, 0.3263], ["O", 0.8683, 0.1671, 0.3319], ["Nd", 0.178, 0.4873, 0.7506], ["O", 0.518, 0.5222, 0.3732], ["O", 0.2995, 0.2878, 0.7124], ["O", 0.2596, 0.5767, 0.3289], ["Nd", 0.3364, 0.8243, 0.3482], ["Zn", 0.6013, 0.6477, 0.4257], ["O", 0.9146, 0.3875, 0.5006], ["Nd", 0.4366, 0.2894, 0.5495], ["N", 0.2057, 0.4767, 0.6535], ["O", 0.9758, 0.4673, 0.2884], ["Nd", 0.0495, 0.2821, 0.5103], ["Nd", 0.4645, 0.6472, 0.53], ["Zn", 0.877, 0.3351, 0.7639], ["O", 0.7065, 0.0398, 0.6986], ["Zn", 0.1342, 0.9106, 0.2648], ["O", 0.5607, 0.9886, 0.8091], ["O", 0.611, 0.7963, 0.4585], ["N", 0.6871, 0.3796, 0.4139], ["Zn", 0.8806, 0.4604, 0.5638], ["Zn", 0.9633, 0.6287, 0.2902], ["Zn", 0.9377, 0.6354, 0.7938], ["Nd", 0.5142, 0.5957, 0.8257], ["N", 0.7955, 0.6265, 0.3102], ["O", 0.9888, 0.6519, 0.5477], ["N", 0.992, 0.2597, 0.7663], ["Zn", 0.8608, 0.4344, 0.4383], ["O", 0.5897, 0.0752, 0.4382], ["Nd", 0.0406, 0.2466, 0.855], ["Zn", 0.0587, 0.8395, 0.5514], ["N", 0.4418, 0.0742, 0.3455], ["Zn", 0.3929, 0.0099, 0.455], ["O", 0.6605, 0.783, 0.2516], ["Zn", 0.3884, 0.9389, 0.223], ["O", 0.5031, 0.4849, 0.4813], ["Nd", 0.432, 0.5133, 0.6719], ["O", 0.2911, 0.9398, 0.8736], ["N", 0.991, 0.5417, 0.7454], ["Zn", 0.6724, 0.4783, 0.4747], ["O", 0.8035, 0.044, 0.228], ["Nd", 0.1655, 0.0434, 0.716], ["O", 0.469, 0.7292, 0.8729], ["N", 0.1375, 0.9633, 0.606], ["O", 0.6468, 0.7426, 0.6649], ["O", 0.7824, 0.6629, 0.4406], ["O", 0.0648, 0.2943, 0.2533], ["O", 0.9095, 0.9449, 0.3985], ["Nd", 0.8269, 0.3964, 0.8684], ["O", 0.3215, 0.736, 0.5625], ["O", 0.4695, 0.1944, 0.6224], ["Zn", 0.2326, 0.6451, 0.6323], ["O", 0.8272, 0.0845, 0.4899], ["O", 0.2555, 0.5114, 0.485], ["Nd", 0.6636, 0.2104, 0.6687], ["O", 0.2035, 0.1051, 0.8022], ["Nd", 0.2319, 0.6857, 0.8671], ["Zn", 0.1508, 0.7385, 0.7351], ["N", 0.2037, 0.2037, 0.5254], ["O", 0.9795, 0.1707, 0.5993], ["Zn", 0.5698, 0.2057, 0.3899], ["O", 0.3442, 0.4861, 0.2383], ["Nd", 0.8233, 0.2522, 0.2482], ["O", 0.0142, 0.6864, 0.8603], ["Nd", 0.0648, 0.9125, 0.8513], ["N", 0.2131, 0.213, 0.3398], ["O", 0.2635, 0.8309, 0.4335], ["Zn", 0.6738, 0.473, 0.2693], ["O", 0.3367, 0.1534, 0.4347], ["O", 0.4301, 0.6132, 0.7473], ["Nd", 0.3249, 0.3597, 0.4233], ["Zn", 0.2996, 0.2952, 0.787], ["Nd", 0.7196, 0.0029, 0.3935], ["N", 0.6192, 0.4493, 0.6864], ["Zn", 0.0271, 0.3485, 0.6335], ["Zn", 0.6812, 0.4396, 0.7532], ["O", 0.3052, 0.0447, 0.2362], ["O", 0.9225, 0.9972, 0.8628], ["Nd", 0.507, 0.8488, 0.744], ["Nd", 0.0571, 0.4038, 0.3576], ["N", 0.99, 0.9557, 0.2596], ["O", 0.4745, 0.3531, 0.8251], ["Nd", 0.8365, 0.8844, 0.4883], ["O", 0.0549, 0.8832, 0.481], ["O", 0.7488, 0.6031, 0.797], ["O", 0.4377, 0.0785, 0.524], ["N", 0.8692, 0.3765, 0.6287], ["Nd", 0.9986, 0.7763, 0.3991], ["O", 0.4952, 0.3359, 0.2682], ["Zn", 0.0515, 0.1132, 0.3779], ["Nd", 0.6818, 0.1634, 0.518], ["Zn", 0.6029, 0.9196, 0.2651], ["Nd", 0.7697, 0.9596, 0.6261], ["N", 0.7069, 0.3033, 0.7837], ["Nd", 0.3743, 0.9587, 0.6018], ["O", 0.083, 0.7247, 0.2297], ["Nd", 0.4759, 0.13, 0.8092], ["Nd", 0.4896, 0.624, 0.299], ["O", 0.7279, 0.7807, 0.5612], ["Zn", 0.9599, 0.1046, 0.2805], ["N", 0.5859, 0.2398, 0.8932], ["O", 0.0568, 0.4603, 0.8607], ["Nd", 0.6956, 0.955, 0.8629], ["Nd", 0.7231, 0.595, 0.605], ["O", 0.6238, 0.0491, 0.5975], ["O", 0.026, 0.5701, 0.4108], ["O", 0.9307, 0.9832, 0.6978], ["Zn", 0.1889, 0.0682, 0.4816], ["O", 0.4118, 0.0981, 0.7217], ["O", 0.7606, 0.4145, 0.2203], ["O", 0.8241, 0.1951, 0.8758], ["O", 0.6715, 0.8228, 0.7884], ["Zn", 0.3093, 0.1243, 0.3557], ["O", 0.5594, 0.8526, 0.3396], ["Zn", 0.4832, 0.16, 0.2785], ["O", 0.6879, 0.4123, 0.5415], ["Zn", 0.0754, 0.7951, 0.6446], ["Zn", 0.1048, 0.1055, 0.5866], ["O", 0.4871, 0.502, 0.5869], ["O", 0.2686, 0.4232, 0.8218], ["Zn", 0.6971, 0.5157, 0.3685], ["Zn", 0.8826, 0.1017, 0.7318], ["Nd", 0.1896, 0.554, 0.2391], ["O", 0.0829, 0.2711, 0.4226], ["Zn", 0.8208, 0.7917, 0.2774], ["O", 0.8956, 0.6808, 0.6635], ["O", 0.5842, 0.0797, 0.2447], ["Zn", 0.9119, 0.5155, 0.6798], ["Nd", 0.7954, 0.7606, 0.7313], ["H", 0.6967, 0.3825, 0.1926], ["H", 0.0314, 0.7076, 0.1989], ["H", 0.9765, 0.9592, 0.2214], ["H", 0.7843, 0.9551, 0.2171], ["H", 0.5966, 0.1714, 0.9144], ["H", 0.5444, 0.2784, 0.9173], ["H", 0.4433, 0.3243, 0.8593], ["H", 0.337, 0.9854, 0.9044]]}, "structure_after_r2scan": {"lattice_angstrom": [[11.424, 0.0, 0.0], [-5.712, 9.894, 0.0], [0.0, 0.0, 26.404]], "sites_fractional": [["W", 0.0978, 0.5775, 0.0564], ["Se", 0.7655, 0.2455, 0.9941], ["Se", 0.7659, 0.2451, 0.1205], ["W", 0.2637, 0.9105, 0.0571], ["Se", 0.9308, 0.5768, 0.9929], ["Se", 0.9318, 0.5788, 0.1196], ["W", 0.0988, 0.0785, 0.0559], ["Se", 0.7652, 0.7453, 0.9926], ["Se", 0.7663, 0.7462, 0.1197], ["W", 0.2672, 0.4137, 0.057], ["Se", 0.9326, 0.0801, 0.9926], ["Se", 0.9334, 0.0778, 0.1193], ["W", 0.4336, 0.7449, 0.0561], ["Se", 0.0992, 0.4109, 0.9934], ["Se", 0.0992, 0.4125, 0.1204], ["W", 0.4315, 0.2449, 0.0573], ["Se", 0.099, 0.9117, 0.9926], ["Se", 0.0975, 0.9122, 0.1197], ["W", 0.598, 0.58, 0.0565], ["Se", 0.2669, 0.2467, 0.9933], ["Se", 0.2643, 0.245, 0.1203], ["W", 0.7665, 0.9127, 0.0561], ["Se", 0.4321, 0.5787, 0.9923], ["Se", 0.4333, 0.5803, 0.1204], ["W", 0.5994, 0.0779, 0.0573], ["Se", 0.2653, 0.7447, 0.9934], ["Se", 0.266, 0.7436, 0.1197], ["W", 0.7647, 0.4118, 0.0572], ["Se", 0.4308, 0.0769, 0.9951], ["Se", 0.4317, 0.0766, 0.1206], ["W", 0.9322, 0.7453, 0.056], ["Se", 0.5982, 0.4125, 0.9941], ["Se", 0.5973, 0.4132, 0.1197], ["W", 0.9323, 0.2448, 0.057], ["Se", 0.5996, 0.913, 0.9928], ["Se", 0.5999, 0.911, 0.1202], ["O", 0.3773, 0.8118, 0.2588], ["N", 0.2491, 0.8056, 0.6665], ["Nd", 0.1798, 0.6626, 0.4935], ["Zn", 0.4724, 0.2749, 0.6841], ["Nd", 0.2698, 0.2858, 0.2612], ["O", 0.042, 0.8347, 0.7555], ["O", 0.2759, 0.7251, 0.7821], ["O", 0.12, 0.8234, 0.33], ["O", 0.8602, 0.1853, 0.3365], ["Nd", 0.1862, 0.4935, 0.7496], ["O", 0.5206, 0.5414, 0.3739], ["O", 0.3044, 0.2737, 0.7034], ["O", 0.2666, 0.6034, 0.3323], ["Nd", 0.3321, 0.842, 0.3537], ["Zn", 0.6105, 0.6646, 0.4274], ["O", 0.931, 0.4059, 0.5027], ["Nd", 0.4541, 0.3028, 0.5449], ["N", 0.2098, 0.4846, 0.6571], ["O", 0.9805, 0.494, 0.2916], ["Nd", 0.0523, 0.2896, 0.5118], ["Nd", 0.4802, 0.6602, 0.5319], ["Zn", 0.8898, 0.3456, 0.7588], ["O", 0.7143, 0.0348, 0.698], ["Zn", 0.1352, 0.9338, 0.2703], ["O", 0.5551, 0.9738, 0.806], ["O", 0.6197, 0.8145, 0.4601], ["N", 0.7062, 0.4072, 0.411], ["Zn", 0.8983, 0.4845, 0.5648], ["Zn", 0.9664, 0.6546, 0.2928], ["Zn", 0.9355, 0.6316, 0.792], ["Nd", 0.529, 0.5951, 0.8178], ["N", 0.7942, 0.6495, 0.3068], ["O", 0.028, 0.6789, 0.5507], ["N", 0.9997, 0.2627, 0.7631], ["Zn", 0.8722, 0.447, 0.4406], ["O", 0.6096, 0.1064, 0.4437], ["Nd", 0.0446, 0.2519, 0.8484], ["Zn", 0.0835, 0.8683, 0.5494], ["N", 0.4433, 0.0886, 0.3517], ["Zn", 0.4095, 0.0285, 0.4579], ["O", 0.6665, 0.8294, 0.2606], ["Zn", 0.3851, 0.9657, 0.2302], ["O", 0.5206, 0.5061, 0.4819], ["Nd", 0.4308, 0.5063, 0.6708], ["O", 0.2907, 0.9379, 0.8708], ["N", 0.9954, 0.5466, 0.7422], ["Zn", 0.6906, 0.5013, 0.4732], ["O", 0.8452, 0.1041, 0.2225], ["Nd", 0.1649, 0.0316, 0.7036], ["O", 0.538, 0.7342, 0.8779], ["N", 0.1601, 0.981, 0.6078], ["O", 0.6463, 0.742, 0.6628], ["O", 0.7959, 0.6875, 0.4413], ["O", 0.0767, 0.3283, 0.2695], ["O", 0.9077, 0.9656, 0.4002], ["Nd", 0.8107, 0.3649, 0.8635], ["O", 0.3412, 0.7491, 0.5626], ["O", 0.5041, 0.2186, 0.6167], ["Zn", 0.2496, 0.6559, 0.6304], ["O", 0.8359, 0.0989, 0.4937], ["O", 0.2712, 0.525, 0.4855], ["Nd", 0.6779, 0.2069, 0.6699], ["O", 0.2463, 0.0964, 0.7886], ["Nd", 0.2115, 0.6878, 0.8624], ["Zn", 0.154, 0.7381, 0.731], ["N", 0.2222, 0.2316, 0.5259], ["O", 0.9854, 0.1747, 0.5983], ["Zn", 0.5811, 0.2268, 0.3941], ["O", 0.3531, 0.5123, 0.2446], ["Nd", 0.8224, 0.2728, 0.2592], ["O", 0.0239, 0.7023, 0.8562], ["Nd", 0.085, 0.9253, 0.838], ["N", 0.2245, 0.2398, 0.348], ["O", 0.266, 0.8499, 0.4377], ["Zn", 0.6759, 0.4961, 0.2664], ["O", 0.3649, 0.1925, 0.4413], ["O", 0.4289, 0.6114, 0.7442], ["Nd", 0.3308, 0.3855, 0.4298], ["Zn", 0.3025, 0.2852, 0.7797], ["Nd", 0.7214, 0.0177, 0.3997], ["N", 0.6265, 0.4656, 0.6882], ["Zn", 0.0324, 0.3557, 0.6341], ["Zn", 0.6732, 0.4347, 0.7559], ["O", 0.3049, 0.0728, 0.2407], ["O", 0.9513, 0.0136, 0.8546], ["Nd", 0.5167, 0.8455, 0.7379], ["Nd", 0.0638, 0.4183, 0.3586], ["N", 0.9961, 0.985, 0.2641], ["O", 0.4941, 0.3593, 0.8072], ["Nd", 0.8413, 0.8982, 0.4889], ["O", 0.0604, 0.9116, 0.4816], ["O", 0.7526, 0.6095, 0.7962], ["O", 0.4516, 0.0917, 0.5264], ["N", 0.8718, 0.3778, 0.6253], ["Nd", 0.0128, 0.7864, 0.407], ["O", 0.4982, 0.3537, 0.2707], ["Zn", 0.0574, 0.1312, 0.383], ["Nd", 0.6969, 0.1815, 0.5252], ["Zn", 0.5875, 0.9401, 0.2755], ["Nd", 0.7779, 0.962, 0.6251], ["N", 0.7139, 0.2984, 0.781], ["Nd", 0.3939, 0.9798, 0.6051], ["O", 0.0902, 0.7469, 0.2311], ["Nd", 0.4783, 0.1185, 0.7985], ["Nd", 0.4932, 0.6524, 0.3058], ["O", 0.733, 0.7888, 0.561], ["Zn", 0.9615, 0.1288, 0.2862], ["N", 0.567, 0.2308, 0.8898], ["O", 0.0515, 0.4609, 0.8594], ["Nd", 0.7087, 0.9443, 0.8528], ["Nd", 0.7174, 0.5999, 0.6053], ["O", 0.6353, 0.0513, 0.5989], ["O", 0.0402, 0.5899, 0.4138], ["O", 0.9384, 0.9809, 0.6935], ["Zn", 0.2028, 0.0935, 0.4815], ["O", 0.4534, 0.0978, 0.7091], ["O", 0.7475, 0.4117, 0.2209], ["O", 0.8222, 0.1818, 0.8756], ["O", 0.6802, 0.8187, 0.7802], ["Zn", 0.3208, 0.1508, 0.3638], ["O", 0.5497, 0.8686, 0.3482], ["Zn", 0.4848, 0.1814, 0.286], ["O", 0.7065, 0.4393, 0.5404], ["Zn", 0.0856, 0.7821, 0.635], ["Zn", 0.1252, 0.1253, 0.5866], ["O", 0.487, 0.5051, 0.5869], ["O", 0.2727, 0.4095, 0.8179], ["Zn", 0.7036, 0.5377, 0.3661], ["Zn", 0.8943, 0.101, 0.7294], ["Nd", 0.1944, 0.5781, 0.248], ["O", 0.0853, 0.2923, 0.4251], ["Zn", 0.8236, 0.8232, 0.2822], ["O", 0.9044, 0.6866, 0.6566], ["O", 0.5889, 0.1019, 0.251], ["Zn", 0.9054, 0.5163, 0.6774], ["Nd", 0.801, 0.7531, 0.7252], ["H", 0.6662, 0.3517, 0.2023], ["H", 0.0373, 0.7326, 0.2009], ["H", 0.9818, 0.9921, 0.2262], ["H", 0.7827, 0.0072, 0.2209], ["H", 0.5745, 0.1521, 0.9047], ["H", 0.4959, 0.2333, 0.9124], ["H", 0.5017, 0.3412, 0.8426], ["H", 0.3496, 0.9952, 0.8972]]}, "definitions": "The barrier for holes is the channel's valence edge less the insulator's, and that for electrons is the insulator's conduction edge less the channel's. By our own rule, the glass's valence edge passes over one filled level for every 20 anions, which in oxides usually puts it 0.2 to 0.7 eV under the highest, and with nitrogen can put it further. Its conduction edge passes over up to as many empty levels that are spread over fewer than ten atoms.", "run_times": ["r²SCAN and HSE06 on the channel in our DFT code, 2 runs (3 to 12 atoms): 24 to 45 s each on 16 vCPUs (AMD EPYC, Intel Xeon).", "melt, quench and vibrations of the glass with PET-MAD, 6 runs (111 atoms): 987 to 1,291 s each on 4 vCPUs (Intel Xeon).", "r²SCAN relaxation of the glass in our DFT code, with no result: 482 s on 16 vCPUs (AMD EPYC).", "r²SCAN relaxation of the glass in our DFT code, 5 runs (111 atoms): 195 to 603 s each on 16 vCPUs (AMD EPYC).", "levels of the glass in our DFT code, once with HSE06 and twice with dielectric-dependent PBE0, 5 runs (111 atoms): 433 to 662 s each on 16 vCPUs (AMD EPYC, Intel Xeon).", "melt and quench of the film with PET-MAD, 16 runs (144 atoms): 1,011 to 2,957 s each on 4 vCPUs (AMD EPYC, Intel Xeon).", "relaxation of the sheet on the film with PET-MAD and D3, 16 runs (180 atoms): 258 to 596 s each on 4 vCPUs (AMD EPYC, Intel Xeon).", "r²SCAN+rVV10 relaxation of the stack in our DFT code, 16 runs (180 atoms): 125 to 251 s each on 16 vCPUs (AMD EPYC)."]}